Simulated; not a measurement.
{"formula": "CdAl4Sb4S", "space_group": "R3m", "property": "point defect", "of": {"defect": "Si on Al's site", "site": ["Al", "3a", 0, 0, 0.5973]}, "method": {"name": "HSE06 supercell at one k-point, with the atoms held where r²SCAN+rVV10 left them after a search in PBEsol, and corrected for its size", "program": "VASP 6.6.1, with our DFT code for the band gap and the permittivities, and pydefect 0.10.1 for the correction"}, "notes": ["Charges from +1 to −1 were calculated, in a supercell of 70 atoms whose images lie 11.4 Å apart. There, at one mean-value k-point, away from Γ, VASP relaxed 14 defect structures with PBEsol, and then, with r²SCAN+rVV10, the best at each charge that the defect held. A relaxation stops, often at its first step in the second functional, once it is predicted to gain under 4 meV more in the first or 8 meV in the second, and that gain is counted. One that runs out of steps may have up to 50 meV left. The size correction (after Kumagai and Oba) uses a static permittivity of 11.3. Of three sites it is on the one that is lowest at a charge of +1, by 0.18 and 0.39 eV in PBEsol. Its other charges were started only there, and on another site its levels may differ. Of the four sites that Al has, only three were calculated.", "Only the nearest neighbours are listed, so longer bonds may be left out.", "A shallow level's depth isn't the hybrid's own, since the model takes its mass and permittivity from the study in r²SCAN.", "The remaining notes are on the crystal's structure and ground state.", "Without spin–orbit coupling, a narrow gap in r²SCAN+rVV10 of a compound of Sb, Te, Hg or Tl can be too wide as well as too narrow.", "With spin–orbit coupling a gap in r²SCAN+rVV10 is usually too narrow, so it needn't be nearer the real one than the gap without."], "structure": {"cell": {"a": 4.325, "c": 52.529}, "sites": [["Cd", "3a", 0, 0, 0], ["Al", "3a", 0, 0, 0.1961], ["Al", "3a", 0, 0, 0.3936], ["Al", "3a", 0, 0, 0.5973], ["Al", "3a", 0, 0, 0.7948], ["Sb", "3a", 0, 0, 0.1452], ["Sb", "3a", 0, 0, 0.5465], ["Sb", "3a", 0, 0, 0.744], ["Sb", "3a", 0, 0, 0.9475], ["S", "3a", 0, 0, 0.3504]], "relaxed_in": "r²SCAN+rVV10", "starting_structure": "a calculated one, made by putting other elements into a structure from the Materials Project or the Crystallography Open Database and relaxing it with the learned potential PET-OMat"}, "values": {"host_band_gap_eV": 1.34, "stable_charges": [1, 0], "transition_levels": [{"charges": "+1/0", "above_valence_band_eV": 1.32, "below_conduction_band_eV": 0.02, "kind": "shallow donor"}]}, "ground_state": {"method": "r²SCAN+rVV10", "program": "our DFT code", "energy_above_hull_meV_per_atom": 16, "magnetic_order": "none"}, "notes_on_the_results": {"notes": ["VASP then ran HSE06 on three of the defect's structures and on the perfect cell, with the atoms held. Those are the states that were stable in r²SCAN or might become so, and the hybrid hasn't tested any other charge. The valence-band top is the perfect cell's highest level, moved by r²SCAN's step from its k-point to the true top, and the gap of 1.3 eV is HSE06's by our DFT code. These values leave out spin–orbit coupling, which narrows the ground state's gap by 0.20 eV.", "As the Fermi level rises through the gap, the defect's charge goes from +1 to 0. (+1/0) is shallow: no deeper state of its electron was found, and a hydrogen-like model with a calculated band mass of 0.2 free-electron masses binds it by roughly 0.022 eV. No negative state was found to be stable in the gap (though the crossing (+1/−1) lies only 0.35 eV inside the conduction band).", "Counting from the valence-band top, the study from r²SCAN+rVV10's energies, in the same gap, has (+1/0) shallow, about 0.022 eV from the conduction-band bottom by a hydrogen-like model.", "At a charge of +1, it has 4 Sb at 2.59 to 2.62 Å, where Al had 4 Sb at 2.65 Å."], "on_the_method": {"known_error": "Twenty donors' levels were 0.13 eV from measured ones on average, but the eight deeper than 0.1 eV were 0.3 off and the worst 1.2."}}, "run_times": {"this_property": ["Our DFT code, r²SCAN single point, 2 runs (10 atoms): 10 s (49 k-points) and 15 s (169 k-points) on 4 vCPUs (AMD EPYC).", "Our DFT code, r²SCAN single point with band energies, 2 runs (10 atoms, 49 k-points): 8 s (bands at 3 k-points) and 13 s (bands at 28 k-points) on 4 vCPUs (AMD EPYC).", "Our DFT code, HSE06 single point (10 atoms, 64 k-points): 55 s on 16 vCPUs (Intel Xeon).", "Our DFT code, r²SCAN single point with band energies (10 atoms, 100 k-points, bands at 4 k-points): 16 s on 4 vCPUs (Intel Xeon Platinum 8124M).", "Our DFT code, r²SCAN DFPT Γ-point phonons, permittivity and Born charges with their ground state (10 atoms, 100 k-points, 200-point k-mesh for the density and further k-points of its own for the field's response): 5.7 min on 4 vCPUs (Intel Xeon 6975P-C).", "pydefect, finite-size charge corrections, 15 runs: 2 to 6 s each on 4 vCPUs (Intel Xeon), summing to 44 s.", "Its runs, timed or not, include those on the perfect crystal, and the semilocal search for the defect's structures."]}}